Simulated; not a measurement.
{"formula": "RaAmO3", "space_group": "R-3c", "property": "orbital make-up of the electronic states", "method": {"name": "r²SCAN, with Löwdin's projections of the states", "program": "our DFT code", "known_error": "In our tests on 61 crystals, our DFT code and VASP agreed within 0.05 eV on a centre and 1 point on a share nine times in ten, but another choice of orbitals often changes a share by 10 to 60% of itself, and typically moves a centre by 0.1 eV, or by 0.3 for an early metal's d and 0.7 for a metal's p."}, "notes": ["Our DFT code projects the states on free atoms' orbitals, made orthogonal by Löwdin's method, and our own script averages over energy, so counts and shares are approximate.", "A shell's centre is the mean energy of the middle 80% of its filled states, over all its element's atoms, and its marks are the means around their 10% and 90% points. Its count includes its share of the bonds, so a formally empty shell has one too.", "What a shell has below the lowest energy that is counted, as in the 2s bands of N, O and F, is left out, so its count can be short.", "Energies are from the valence-band top, and states are counted down to −12 eV. A shell may have gaps between its marks, so its centre is a mean and needn't be a level. Weight in a distant band can pull a mark far out, and the centre too.", "In reality the 5f states of Am are much changed by spin–orbit coupling and by correlation, which are left out, so their figures are only a rough guide.", "The shares of the highest filled and the lowest empty state are means over any states that are degenerate with them. Those within 0.3 eV can differ, since a flatter band nearby can outweigh that state.", "The rest of the states lies in shells that aren't named, such as most elements' outer s, or in no orbital, as between the atoms. Most metals' empty p shells aren't projected on, so their neighbours' counts and shares take in part of that weight.", "The empty d shell of Ra is projected on for the shares, and not for the counts.", "The d shells of Ra and Am are wide enough to take in part of the neighbours' states, so their weight in the filled states can be too high.", "The remaining notes are on the crystal's structure and ground state.", "Nearly all the compounds of Am and Ra from which the hull is built are copies of like elements' compounds, so a missing competing phase is likelier than usual.", "A partly filled 5f shell has several states in r²SCAN, and a calculation can end in one that is up to 0.1 eV per atom above the lowest, with another gap and another ranking of the magnetic orders. In our tests against measurement, r²SCAN bound trivalent americium too weakly, by about 0.8 eV for each Am atom, and tetravalent by 0.4. So it can make americium divalent where it really isn't.", "r²SCAN puts the filled 5f levels of americium too high and the empty ones too low, so the real gap may be much wider than r²SCAN's, as it was by 1.5 to 2 eV in our tests of three dioxides.", "r²SCAN can choose the wrong magnetic order, or give one to a crystal that really has none."], "caution": "The crystal's structure or ground state is in some doubt; see the notes after the results.", "structure": {"cell": {"a": 6.266, "c": 15.247}, "sites": [["Ra", "6a", 0, 0, 0.25], ["Am", "6b", 0, 0, 0], ["O", "18e", 0.4637, 0, 0.25]], "relaxed_in": "r²SCAN", "starting_structure": "a guess, made by putting other elements into another crystal's structure, with its cell estimated from like compounds, by learned potentials and a fit to DFT's volumes"}, "values": {"filled_shells": {"Am 6d": {"electrons_per_atom": 1.5, "centre_eV": -3.82, "lower_mark_eV": -7.9, "upper_mark_eV": -2.7}, "Am 5f": {"electrons_per_atom": 6.0, "centre_eV": -1.25, "lower_mark_eV": -3.3, "upper_mark_eV": -0.3}, "O 2p": {"electrons_per_atom": 4.9, "centre_eV": -2.98, "lower_mark_eV": -4.2, "upper_mark_eV": -1.7}}, "shares_within_0.3_eV_of_the_valence_band_top_percent": {"Am 5f": 71, "O 2p": 24, "Am 6d": 1, "Ra 6d": 1, "the rest": 3}, "shares_within_0.3_eV_of_the_conduction_band_bottom_percent": {"Am 5f": 77, "O 2p": 17, "Am 6d": 1, "Ra 6d": 1, "the rest": 4}, "shares_of_the_highest_filled_state_percent": {"Am 5f": 71, "O 2p": 25, "Ra 6d": 1, "the rest": 4}, "shares_of_the_lowest_empty_state_percent": {"Am 5f": 82, "O 2p": 12, "Ra 6d": 2, "Am 6d": 1, "the rest": 4}}, "ground_state": {"method": "r²SCAN", "program": "our DFT code", "energy_above_hull_meV_per_atom": 0, "magnetic_order": "antiferromagnetic"}, "notes_on_the_results": {"notes": ["The remaining notes are on the crystal's structure and ground state.", "The ground state's moments on americium are the spins alone, without the orbital moments that spin–orbit coupling brings. The real moments on americium, and their order, may be quite different, or they may vanish.", "In its magnetic order, a distortion strains the crystal by up to 0.8% and shifts atoms by up to 0.06 Å, which is averaged out in the structure that is given."]}, "run_times": {"this_property": ["Our DFT code, r²SCAN single point with density of states, 2 runs (20 atoms, 100 k-points, 567-point k-mesh for the density of states, spin-polarised): 1.9 to 2.1 min each on 16 vCPUs (Intel Xeon).", "Of these, the runs added for the analysis of the shells (methods run: r²SCAN) used 30 vCPU-minutes.", "Of these, the runs added for the analysis of the band edges (methods run: r²SCAN) used 33 vCPU-minutes.", "A calculation may also rest on runs that weren't added for it."]}}